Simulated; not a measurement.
{"material": "amorphous Al₆₃Li₂₇B₁₀ oxide", "family": "silicate glasses and oxynitrides", "design": {"base": "Al", "second": "B", "second_percent": 10, "third": "Li", "third_percent": 27, "fourth": null, "fourth_percent": 0, "nitrogen": 0}, "nominal_atomic_percent": {"Al": 28.25, "B": 4.48, "Li": 12.11, "O": 55.16}, "method": "One cell of this glass, which learned potentials quenched from the melt and DFT then relaxed. One cell's values scatter about the glass's. Springs kept the hot anions from pairing. So fast a quench leaves more disorder than a real glass has, and the composition may really crystallise or unmix. VASP then calculated the cells in r²SCAN+rVV10 at one k-point, without spin. A cell counts as relaxed if no force is over 0.15 eV/Å. A learned potential proposes how the ions follow a strain or a field, and directions in which it slides are pinned. That can leave one cell's modulus a fifth too high. The moduli are Voigt's averages, an upper bound. Neighbours are counted within 1.32 times the cation's usual distance to its three nearest anions, and their means are over the cations. The mean bond length averages each kind of bond's median. The formation energy is from the elements' crystals and molecules, whose runs had their own cutoff and k-meshes, with no correction. The electrons' responses are plain r²SCAN's. The spectrum is of independent electrons on a finer mesh, with the empty bands raised by HSE06's shift. Tauc's line is fitted where α is 30,000 to 200,000 per cm, and no gap is given where it ends well below the cells' lowest transitions. The index is at 633 nm, from ε∞ in a finite field, with that spectrum's dispersion.", "check_against_measurements": {"summary": "Against measurements on dense films and bulk glasses of oxides and oxynitrides, this method's mean error, and its root-mean-square error in a change, were: density 1% low and 5% (45 cases); Young's modulus 18% low and 21% (29 cases); index 1% high and 3% (34 cases); dielectric constant κ 3% low and 37% (76 cases); Tauc gap 13% low and 23% (31 cases, and 1 with no value). Over amorphous materials of all sorts, they were 1% high and 2% for 50 bond lengths, and 1% high and 13% for 53 coordination numbers. No formation energy or thermal conductivity was compared.", "properties": {"density": {"bar": "met", "least_change_taken_as_resolved": "12%"}, "Young's modulus": {"bar": "missed, with an error in a change of 21% (23% among films), against a bar of 11% and 64% for predicting no change", "least_change_taken_as_resolved": "26%"}, "refractive index": {"bar": "missed, with an error in a change of 4.1% among films, against a bar of 3.5% and 19% for predicting no change", "least_change_taken_as_resolved": "7%"}, "dielectric constant κ": {"bar": "missed, with an error in a change of 37% (45% among films), against a bar of 15% and 90% for predicting no change", "least_change_taken_as_resolved": "45%"}, "Tauc gap": {"bar": "missed, with an error in a change of 23%, against a bar of 9% and 39% for predicting no change", "least_change_taken_as_resolved": "26%"}, "mean bond length": {"bar": "missed, with an error in a change of 2.7% among films, against a bar of 2% and 22% for predicting no change", "least_change_taken_as_resolved": "4%"}, "mean coordination number": {"bar": "missed, with an error in a change of 13% (15% among films), against a bar of 10% and 69% for predicting no change", "least_change_taken_as_resolved": "17%"}}}, "atoms_in_the_cell": {"Al": 29, "B": 5, "Li": 12, "O": 57}, "density_g_per_cm3": 2.621, "mean_coordination": 4.043, "mean_bond_length_angstrom": 1.814, "formation_energy_ev_per_atom": -2.979, "static_dielectric_constant": 7.355, "refractive_index": 1.602, "tauc_gap_ev": 5.615, "electronic_dielectric_constant": 2.529, "hse06_gap_between_levels_at_gamma_ev": 5.549, "failures": ["It gave no elastic constants. They came out unstable, which this method's noise can cause."], "structure_from_the_learned_potential": {"cubic_cell_side_angstrom": 10.51, "positions_angstrom": {"Al": [[0.594, 6.022, 1.728], [6.555, 8.117, 4.28], [1.883, 6.289, 8.568], [8.74, 7.661, 0.73], [5.066, 0.484, 3.722], [10.086, 10.488, 4.673], [0.517, 4.038, 8.957], [8.755, 4.539, 0.264], [9.822, 3.573, 3.007], [5.482, 9.032, 9.319], [2.923, 9.976, 1.367], [2.785, 0.715, 5.38], [7.883, 9.805, 2.571], [1.207, 8.699, 6.76], [7.627, 2.208, 4.994], [9.895, 9.957, 9.102], [4.401, 8.985, 6.294], [7.17, 2.361, 2.27], [6.347, 4.094, 7.4], [5.771, 3.99, 0.417], [3.093, 3.885, 6.76], [10.084, 0.652, 1.713], [6.818, 7.216, 7.178], [1.784, 1.778, 3.098], [1.522, 1.263, 10.011], [9.344, 7.508, 5.521], [4.888, 0.894, 0.556], [9.478, 7.208, 8.749], [2.489, 3.933, 0.73]], "B": [[5.415, 5.758, 2.614], [1.294, 2.039, 7.38], [2.902, 6.568, 5.97], [0.453, 5.45, 4.403], [3.272, 7.915, 0.047]], "Li": [[7.948, 0.069, 6.882], [7.682, 0.687, 10.01], [4.318, 3.013, 2.913], [0.728, 8.744, 2.329], [6.542, 6.212, 9.887], [9.851, 4.161, 6.11], [5.761, 7.811, 1.544], [3.069, 10.458, 8.21], [2.848, 4.868, 3.556], [8.917, 2.37, 8.084], [5.091, 5.685, 5.048], [4.285, 4.338, 8.892]], "O": [[1.714, 5.475, 0.544], [2.425, 3.291, 2.351], [2.401, 2.21, 6.527], [8.755, 0.525, 8.427], [6.291, 4.37, 9.201], [4.503, 9.415, 7.964], [8.239, 7.805, 4.283], [2.935, 5.23, 5.608], [2.384, 8.361, 1.023], [0.092, 0.331, 0.019], [1.564, 0.237, 2.113], [3.413, 1.579, 3.924], [8.485, 6.217, 10.209], [5.768, 5.678, 1.27], [5.67, 6.962, 3.3], [7.489, 8.494, 1.523], [4.703, 3.55, 7.15], [1.356, 0.99, 8.264], [2.329, 4.602, 8.221], [8.149, 0.884, 1.662], [10.303, 6.063, 5.417], [2.471, 9.802, 6.45], [9.026, 8.602, 9.798], [0.351, 8.686, 8.263], [6.14, 8.366, 5.998], [5.575, 2.295, 1.333], [6.255, 1.83, 3.843], [1.425, 2.968, 10.158], [0.264, 4.078, 4.384], [9.41, 3.626, 9.485], [0.183, 5.89, 8.706], [8.631, 7.346, 7.163], [6.459, 7.694, 8.8], [3.137, 0.582, 10.422], [10.229, 7.484, 1.552], [4.055, 3.842, 0.058], [9.821, 4.76, 1.722], [0.335, 3.004, 7.418], [1.098, 0.876, 4.646], [2.962, 7.271, 9.427], [3.807, 7.439, 5.54], [10.454, 8.93, 5.532], [7.549, 3.037, 6.556], [5.963, 0.088, 9.997], [8.257, 3.128, 3.589], [8.659, 0.79, 5.266], [9.672, 9.944, 2.991], [1.937, 7.039, 6.885], [7.485, 3.658, 1.055], [0.062, 2.129, 2.46], [6.385, 5.655, 6.594], [6.457, 9.757, 3.597], [1.193, 6.05, 3.421], [4.552, 8.404, 0.206], [4.786, 4.777, 3.295], [4.44, 10.499, 2.064], [4.456, 10.405, 5.26]]}}, "structure_relaxed_by_dft": {"cubic_cell_side_angstrom": 10.509, "positions_angstrom": {"Al": [[0.611, 6.022, 1.699], [6.543, 8.124, 4.29], [1.882, 6.288, 8.584], [8.735, 7.659, 0.729], [5.063, 0.49, 3.72], [10.083, 10.486, 4.681], [0.515, 4.037, 8.948], [8.758, 4.538, 0.265], [9.833, 3.569, 2.998], [5.489, 9.045, 9.321], [2.924, 9.965, 1.376], [2.785, 0.721, 5.379], [7.883, 9.806, 2.578], [1.209, 8.702, 6.773], [7.623, 2.213, 4.988], [9.884, 9.951, 9.103], [4.385, 8.991, 6.299], [7.18, 2.358, 2.269], [6.345, 4.1, 7.397], [5.777, 3.984, 0.42], [3.082, 3.885, 6.753], [10.102, 0.629, 1.723], [6.82, 7.227, 7.18], [1.782, 1.773, 3.099], [1.511, 1.255, 10.006], [9.344, 7.512, 5.529], [4.879, 0.906, 0.555], [9.475, 7.204, 8.754], [2.487, 3.921, 0.714]], "B": [[5.419, 5.755, 2.619], [1.29, 2.032, 7.373], [2.891, 6.572, 5.97], [0.475, 5.464, 4.381], [3.281, 7.908, 0.055]], "Li": [[7.912, 0.08, 6.878], [7.682, 0.713, 10.024], [4.326, 2.999, 2.91], [0.741, 8.717, 2.361], [6.533, 6.208, 9.884], [9.878, 4.183, 6.101], [5.762, 7.809, 1.549], [3.07, 10.467, 8.215], [2.853, 4.867, 3.546], [8.899, 2.376, 8.074], [5.093, 5.696, 5.054], [4.284, 4.321, 8.888]], "O": [[1.719, 5.465, 0.505], [2.417, 3.284, 2.338], [2.411, 2.203, 6.533], [8.744, 0.521, 8.423], [6.287, 4.364, 9.199], [4.502, 9.417, 7.969], [8.222, 7.81, 4.307], [2.917, 5.232, 5.604], [2.394, 8.336, 1.049], [0.086, 0.321, 0.022], [1.559, 0.214, 2.127], [3.411, 1.582, 3.921], [8.484, 6.212, 10.208], [5.758, 5.676, 1.268], [5.672, 6.964, 3.307], [7.492, 8.495, 1.53], [4.699, 3.571, 7.141], [1.339, 0.981, 8.26], [2.324, 4.6, 8.219], [8.157, 0.878, 1.666], [10.32, 6.083, 5.395], [2.475, 9.798, 6.446], [9.018, 8.599, 9.798], [0.353, 8.687, 8.274], [6.127, 8.374, 6.008], [5.583, 2.296, 1.339], [6.254, 1.834, 3.84], [1.423, 2.962, 10.141], [0.286, 4.087, 4.365], [9.407, 3.628, 9.477], [0.179, 5.887, 8.7], [8.631, 7.335, 7.168], [6.459, 7.699, 8.802], [3.125, 0.579, 10.427], [10.235, 7.478, 1.529], [4.059, 3.812, 0.06], [9.84, 4.754, 1.709], [0.336, 3.005, 7.404], [1.094, 0.879, 4.651], [2.97, 7.27, 9.429], [3.799, 7.444, 5.53], [10.449, 8.937, 5.551], [7.538, 3.036, 6.555], [5.958, 0.106, 9.995], [8.27, 3.121, 3.586], [8.649, 0.789, 5.261], [9.668, 9.932, 3.004], [1.939, 7.045, 6.902], [7.488, 3.666, 1.063], [0.064, 2.118, 2.456], [6.385, 5.666, 6.597], [6.45, 9.758, 3.597], [1.217, 6.066, 3.392], [4.557, 8.419, 0.211], [4.793, 4.772, 3.306], [4.438, 0.004, 2.066], [4.446, 10.393, 5.244]]}}, "run_times": ["melt and quench on the learned potential PET-MAD-S 1.6 (with VASP's single points, to correct its pressure), 6 runs (98 to 103 atoms): 6,180 to 6,694 s each on 4 vCPUs (AMD EPYC).", "r²SCAN+rVV10 relaxation in VASP, 6 runs (98 to 103 atoms): 197 to 529 s each on 16 vCPUs (AMD EPYC, Intel Xeon).", "r²SCAN response to a field in VASP, 4 runs (98 to 103 atoms): 410 to 1,061 s each on 16 vCPUs (AMD EPYC, Intel Xeon).", "r²SCAN+rVV10 force constants in VASP, 4 runs (98 to 103 atoms): 444 to 762 s each on 16 vCPUs (AMD EPYC, Intel Xeon).", "r²SCAN+rVV10 elastic constants in VASP, 5 runs (98 to 103 atoms): 567 to 682 s each on 16 vCPUs (AMD EPYC).", "HSE06 levels in VASP, 4 runs (98 to 103 atoms): 50 to 125 s each on 16 vCPUs (AMD EPYC, Intel Xeon).", "r²SCAN optical spectrum in VASP, 4 runs (98 to 103 atoms): 362 to 496 s each on 16 vCPUs (AMD EPYC, Intel Xeon).", "r²SCAN+rVV10 elastic constants in VASP, with no result: 1,000 s on 16 vCPUs (AMD EPYC)."]}